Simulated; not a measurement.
{"formula": "Ba3Sc2Bi4", "space_group": "C2/m", "property": "refractive index and optical absorption", "method": {"name": "r²SCAN+rVV10 by independent particles, moved to HSE06's gap, without excitons, local fields, phonons or spin–orbit coupling", "program": "dft", "known_error": "In our tests on 54 crystals with direct gaps over 1.2 eV, it missed the refractive index measured below the gap by 3% on average, while Abbe numbers were about a quarter too high, and absorption near the edge was often only half the measured."}, "notes": ["If p, d or f levels of Bi form a band edge, spin–orbit coupling mixes them, which can brighten a weak or forbidden transition, though not one that parity forbids.", "The onsets share the error of HSE06's gap. In our tests on 56 compounds of Tl, Pb or Bi, HSE06 without spin–orbit coupling missed the measured gap by 0.5 eV on average, and was usually too wide.", "Coordinates of k are in the reciprocal axes of the conventional cell.", "The remaining notes are on the crystal's structure and ground state.", "The ground state's two gaps alone don't show whether spin–orbit coupling has inverted the bands.", "Without spin–orbit coupling, the gap in r²SCAN+rVV10 of a compound of Pb, Bi or Po can be far wider than the real one, as it is in PbTe and Bi₂Te₃.", "With spin–orbit coupling a gap in r²SCAN+rVV10 is usually too narrow, unless the bands are inverted, so it needn't be nearer the real one than the gap without."], "caution": "Some of these results are doubtful; see the notes after them.", "structure": {"cell": {"a": 15.632, "b": 4.926, "c": 10.697, "beta": 122.13}, "sites": [["Ba", "2a", 0, 0, 0], ["Ba", "4i", 0.3682, 0, 0.2673], ["Sc", "4i", 0.3153, 0, 0.6431], ["Bi", "4i", 0.0971, 0, 0.407], ["Bi", "4i", 0.3191, 0, 0.9072]], "relaxed_in": "r²SCAN+rVV10", "starting_structure": "a calculated one from the Alexandria database"}, "values": {"refractive_index_at_long_wavelengths": 3.41, "electronic_permittivity": 11.7, "refractive_index_at_589_nm": 3.49, "refractive_index_at_589_nm_by_polarisation": {"at 18° from a": 3.3, "at 14° from c": 3.47, "along b": 3.77}, "birefringence_at_long_wavelengths": 0.4, "birefringence_at_589_nm": 0.475, "abbe_number": null, "onset_of_direct_absorption_at_1_per_μm_eV": 0.9, "onset_above_band_gap_eV": 0.17, "onset_of_direct_absorption_at_10_per_μm_eV": 1.35, "direct_absorption_at_589_nm_per_μm": 30, "efficiency_of_an_ideal_solar_cell_0.5_μm_thick_by_direct_absorption_percent": 21.4}, "ground_state": {"method": "r²SCAN+rVV10", "program": "dft", "energy_above_hull_meV_per_atom": 55, "magnetic_order": "none"}, "notes_on_the_results": {"notes": ["Every transition is moved up by 0.22 eV, which makes the least direct gap 0.90 eV, as in HSE06. The band gap in HSE06 is 0.73 eV, and without phonons nothing is absorbed between the two.", "The transition across r²SCAN+rVV10's least direct gap, at a point near k = (1, 0.29, 0), is weak: its Kane energy 2|p|²/m is 0.20 eV, as a mean over polarisations. The first transition at that point whose mean Kane energy is 1 eV or more lies 2.87 eV higher.", "The polarisations' onsets lie close together: their spread, from where one reaches 1 per μm to where all do, is 0.01 eV.", "Up to 8 eV, the mean ε₂, smoothed by 0.1 eV, has peaks of 11 at 2.8 eV, 9.9 at 4.0 eV and 9.6 at 4.7 eV.", "Light of 589 nm lies above the direct gap, so the index there is the real part of a complex one, which we haven't tested and which can change fast with the wavelength. The mean index doesn't rise from 656 nm to 486, where it is 3.59 and 3.29, so it has no Abbe number.", "Sunlight (AM1.5G) offers 59.1 mA/cm² above the band gap of 0.73 eV, of which a film 500 nm thick on a mirror, with no reflection at its front, absorbs 51.9 by direct transitions. With only the radiative loss of a perfect absorber with that gap, a film's efficiency would be 21.4%.", "Spin–orbit coupling, which is left out, narrows the least direct gap by 0.12 eV, and may move the onsets by as much. A solar cell's efficiency could be far from this one.", "Spin–orbit coupling may invert these bands, which would make this spectrum's edge false."]}, "run_times": {"this_property": ["HSE06 single point with band energies (9 atoms, 54 k-points, bands at 8 k-points): 29 s on 16 vCPUs (AMD EPYC).", "r²SCAN+rVV10 single point with independent-particle optics (9 atoms, 108 k-points, 140 bands, k·p interpolation between the k-points): 1.7 min on 4 vCPUs (AMD EPYC).", "r²SCAN+rVV10 single point with independent-particle optics (9 atoms, 108 k-points, 1 k-point for the optics, 42 empty bands): 63 s on 4 vCPUs (AMD EPYC).", "Together these used 19 vCPU-minutes."]}}